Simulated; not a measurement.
{"formula": "CaCN2", "space_group": "R-3m", "property": "point defect", "of": {"defect": "interstitial N"}, "method": {"name": "DD-RSH-CAM supercell at one k-point, with the atoms held where r²SCAN left them after a search in PBEsol, and corrected for its size", "program": "VASP 6.6.1, with our DFT code for the band gap and the permittivities, and pydefect 0.10.1 for the correction", "known_error": "This sort of defect wasn't checked systematically, but donors' levels deeper than 0.1 eV were 0.4 eV from measured ones on average, and anion vacancies' 0.2 eV."}, "notes": ["Charges from +1 to −3 were calculated, in a supercell of 64 atoms whose images lie 9.8 Å apart. There, at one mean-value k-point, away from Γ, VASP relaxed 17 defect structures with PBEsol, and then, with r²SCAN, the best at each charge that the defect held. A relaxation stops, often at its first step in the second functional, once it is predicted to gain under 4 meV more in the first or 8 meV in the second, and that gain is counted. One that runs out of steps may have up to 50 meV left. The size correction (after Kumagai and Oba) uses a static permittivity of 6.1 to 10.3 by axis.", "Each charge's spin was chosen in PBEsol, at a k-point that splits degenerate levels, so a higher one may be the true one. Only its likeliest places were calculated, so a lower one may have been missed. Only the nearest neighbours are listed, so longer bonds may be left out.", "The remaining notes are on the crystal's structure and ground state.", "The gap in r²SCAN is typically 20 to 30% too narrow, by our tests."], "caution": "Some of these results are doubtful; see the notes after them.", "structure": {"cell": {"a": 3.683, "c": 14.795}, "sites": [["Ca", "3a", 0, 0, 0], ["C", "3b", 0, 0, 0.5], ["N", "6c", 0, 0, 0.417]], "relaxed_in": "r²SCAN", "starting_structure": "a measured one from the Crystallography Open Database"}, "values": {"host_band_gap_eV": 6.25, "stable_charges": [1, 0, -1, -2, -3], "transition_levels": [{"charges": "+1/0", "above_valence_band_eV": 2.57, "below_conduction_band_eV": 3.68}, {"charges": "0/-1", "above_valence_band_eV": 3.28, "below_conduction_band_eV": 2.97}, {"charges": "-1/-2", "above_valence_band_eV": 4.75, "below_conduction_band_eV": 1.5}, {"charges": "-2/-3", "above_valence_band_eV": 5.21, "below_conduction_band_eV": 1.04}]}, "ground_state": {"method": "r²SCAN", "program": "our DFT code", "energy_above_hull_meV_per_atom": 0, "magnetic_order": "none"}, "notes_on_the_results": {"notes": ["VASP then ran DD-RSH-CAM on six of the defect's structures and on the perfect cell, with the atoms held. Those are the states that were stable in r²SCAN or might become so, and the hybrid hasn't tested any other charge. The valence-band top is the perfect cell's highest level, moved by r²SCAN's step from its k-point to the true top, and the gap of 6.2 eV is DD-RSH-CAM's by our DFT code. DD-RSH-CAM's share of exact exchange falls from 100% at short range to 31% at long range, which is the inverse of the crystal's electronic permittivity, and is half way between at 0.4 Å.", "As the Fermi level rises through the gap, the defect's charge goes from +1 to 0, then −1, then −2, then −3. (+1/0) lies 2.57 eV above the valence-band top and 3.68 eV below the conduction-band bottom. (0/−1) lies 3.28 eV above the valence-band top and 2.97 eV below the conduction-band bottom. (−1/−2) lies 4.75 eV above the valence-band top and 1.50 eV below the conduction-band bottom. (−2/−3) lies 5.21 eV above the valence-band top and 1.04 eV below the conduction-band bottom.", "Counting from the valence-band top, the study from r²SCAN's energies, in HSE06's gap of 4.8 eV, has (+1/0) at 1.91 eV; (0/−1) at 2.00 eV; (−1/−2) unsettled at 3.15 eV; (−2/−3) at 4.32 eV. That puts (+1/0) 2.91 eV, (0/−1) 2.82 eV and (−2/−3) 0.50 eV below HSE06's conduction-band bottom. That study's energy at a charge of −2 isn't plain r²SCAN's, whose self-interaction tends to spread a carrier. The trapped hole's energy is taken from its orbital, as calculated in the same structure without that carrier.", "At a charge of −3, it has 1 C at 1.37 Å. At a charge of −2, with one unpaired electron and 90% of the atoms' spin on two N, it has 1 C at 1.35 Å. At a charge of −1, it has 1 C at 1.36 Å. At a charge of 0, with one unpaired electron and 88% of the atoms' spin on two N, it has 1 C at 1.38 Å and 1 N at 1.47 Å. At a charge of +1, it has 1 N at 1.12 Å, and one C atom has moved 1.2 Å away from it.", "At a charge of +1, DD-RSH-CAM leaves a force of 3.2 eV/Å, net of any in the perfect cell, on an atom, so that state might gain up to some tenths of an eV by relaxing. With self-interaction taken out, the study in r²SCAN traps a hole 4.32 eV from the valence-band top, at a charge of −2. Methods can differ by half an eV or more on such a carrier, even on one structure.", "In the study in r²SCAN, the last electron at a charge of −3 is bound hardly more deeply, if at all, than one that traps itself in the perfect crystal, which gains 0.50 eV with its self-interaction avoided. So it may belong or pass to the host, and that charge may not be stable."]}, "run_times": {"this_property": ["Our DFT code, r²SCAN DFPT permittivity and Born charges with their ground state (4 atoms, 196 k-points, further k-points of its own for the field's response): 7 s on 4 vCPUs (AMD EPYC).", "Our DFT code, RPA@r²SCAN dielectric matrix at one q-point with its ground state (4 atoms, 16 k-points, 520 empty bands, 150 eV screening cutoff): 4 s on 4 vCPUs (AMD EPYC).", "Our DFT code, DD-RSH-CAM single point (4 atoms, 108 k-points): 9 s on 16 vCPUs (AMD EPYC).", "Our DFT code, DD-RSH-CAM's screened stand-in single point with band energies (4 atoms, 108 k-points, bands at 3 k-points): 10 s on 16 vCPUs (AMD EPYC).", "Our DFT code, r²SCAN single point (4 atoms, 196 k-points): 3 s on 4 vCPUs (AMD EPYC).", "Our DFT code, HSE06 single point with band energies (4 atoms, 108 k-points, bands at 3 k-points): 8 s on 16 vCPUs (AMD EPYC).", "Our DFT code, r²SCAN single point with band energies (4 atoms, 320 k-points, bands at 4 k-points): 5 s on 4 vCPUs (AMD EPYC).", "Our DFT code, r²SCAN DFPT Γ-point phonons, permittivity and Born charges with their ground state (4 atoms, 196 k-points, further k-points of its own for the field's response): 13 s on 4 vCPUs (AMD EPYC).", "pydefect, finite-size charge corrections, 31 runs: 2 to 4 s each on 4 vCPUs, summing to 87 s.", "Its runs, timed or not, include those on the perfect crystal, and the semilocal search for the defect's structures."]}}